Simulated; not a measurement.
{"formula": "MgCd2ZnO4", "space_group": "Imma", "property": "point defect", "of": {"defect": "Ho on Cd's site", "site": ["Cd", "4d", 0.25, 0.25, 0.75]}, "method": {"name": "HSE06 supercell at one k-point, with the atoms held where r²SCAN left them after a search in PBEsol, and corrected for its size, with the 4f electrons of Ho held in the core, as many as Ho³⁺ has", "program": "VASP 6.6.1, with our DFT code for the band gap and the permittivities, and pydefect 0.10.1 for the correction", "known_error": "This sort of defect wasn't checked systematically, but donors' levels deeper than 0.1 eV were 0.3 eV from measured ones on average, and anion vacancies' 0.5 eV; any level at which the 4f shell of Ho gains or loses an electron is missing, and so is any charge that needs one."}, "notes": ["Charges from +1 to −1 were calculated, in a supercell of 96 atoms whose images lie 11.0 Å apart. There, at one mean-value k-point, away from Γ, VASP relaxed eleven defect structures with PBEsol, and then, with r²SCAN, the best at each charge that the defect held. A relaxation stops, often at its first step in the second functional, once it is predicted to gain under 4 meV more in the first or 8 meV in the second, and that gain is counted. One that runs out of steps may have up to 50 meV left. The size correction (after Kumagai and Oba) uses a static permittivity of 17.7 to 18.5 by axis. Of two sites it is on the one that is lowest at a charge of +1, by 0.06 eV in PBEsol. Its other charges were started only there, and on another site its levels may differ.", "Only the nearest neighbours are listed, so longer bonds may be left out.", "A shallow level's depth isn't the hybrid's own, since the model takes its mass and permittivity from the study in r²SCAN.", "The remaining notes are on the crystal's structure and ground state.", "The gap of an oxide of Zn, Cd, In or tetravalent Sn in r²SCAN is often half the real one."], "caution": "Some of these results are doubtful; see the notes after them.", "values": {"host_band_gap_eV": 1.92, "stable_charges": [1, 0], "further_charges_may_be_stable": true, "transition_levels": [{"charges": "+1/0", "above_valence_band_eV": 1.92, "below_conduction_band_eV": 0.0, "kind": "shallow donor"}]}, "structure": {"cell": {"a": 6.327, "b": 6.345, "c": 8.975}, "sites": [["Mg", "4c", 0.25, 0.25, 0.25], ["Cd", "4a", 0, 0, 0], ["Cd", "4d", 0.25, 0.25, 0.75], ["Zn", "4b", 0, 0, 0.5], ["O", "8h", 0, 0.0206, 0.2577], ["O", "8i", 0.2314, 0.25, 0.4894]], "relaxed_in": "r²SCAN", "starting_structure": "a calculated one from the Alexandria database"}, "ground_state": {"method": "r²SCAN", "program": "our DFT code", "energy_above_hull_meV_per_atom": 77, "magnetic_order": "none"}, "notes_on_the_results": {"notes": ["VASP then ran HSE06 on two of the defect's structures and on the perfect cell, with the atoms held. Those are the states that were stable in r²SCAN or might become so, and the hybrid hasn't tested any other charge. The valence-band top is the perfect cell's highest level, moved by r²SCAN's step from its k-point to the true top, and the gap of 1.9 eV is HSE06's by our DFT code.", "As the Fermi level rises through the gap, the defect's charge goes from +1 to 0. (+1/0) is shallow: no deeper state of its electron was found, and a hydrogen-like model with a calculated band mass of 0.21 free-electron masses binds it by under 0.01 eV. No negative state was found to be stable in the gap.", "Counting from the valence-band top, the study from r²SCAN's energies, in the same gap, has (+1/0) shallow, under 0.01 eV from the conduction-band bottom by a hydrogen-like model.", "At a charge of +1, it has 6 O at 2.26 to 2.29 Å, where Cd had 6 O at 2.34 Å.", "In HSE06 some of the charge is in a band at a charge of 0, so that state is left out.", "The 4f electrons of Ho are held in the core, so any band edge, level or trapping that they would bring is left out. At a charge of −1 the extra electrons spread widely from each of the search's usual starting structures that settled in PBEsol, whose conduction band lies too low. So four distorted starting structures were relaxed again at a k-point where that band lies 0.98 eV higher. None gave a settled structure with those electrons localised in the gap. A DX centre isn't ruled out.", "These further numbers aren't settled. A state at a charge of 0 isn't counted, since some of the charge is in a band. If it is counted, then by HSE06's own states, at +1 and 0, (+1/0) lies 0.87 eV inside the conduction band. The energy of so spread an electron depends on the cell. At its one k-point, the perfect crystal's lowest empty level lies 1.08 eV above the conduction-band bottom, and the electron gains up to 0.12 eV by exchange with itself."]}, "run_times": {"this_property": ["Our DFT code, r²SCAN single point (16 atoms, 4×4×4 k-mesh): 14 s on 4 vCPUs (Intel Xeon Platinum 8488C).", "Our DFT code, HSE06 single point with band energies, 2 runs (16 atoms, 75 k-points): 45 s (bands at 3 k-points) and 59 s (bands at 1 k-point) on 16 vCPUs (AMD EPYC).", "Our DFT code, r²SCAN single point with band energies (16 atoms, 5×5×5 k-mesh, bands at 4 k-points): 6 s on 16 vCPUs (AMD EPYC).", "Our DFT code, r²SCAN DFPT Γ-point phonons, permittivity and Born charges with their ground state (16 atoms, 5×5×5 k-mesh, 7×7×7 k-mesh for the density and further k-points of its own for the field's response): 96 s on 16 vCPUs (AMD EPYC).", "pydefect, finite-size charge corrections, 11 runs: 2 to 3 s each on 4 vCPUs, summing to 23 s.", "Its runs, timed or not, include those on the perfect crystal, and the semilocal search for the defect's structures."]}}